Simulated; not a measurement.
{"formula": "Cu2FeAsO6", "space_group": "P1", "property": "magnetic ordering temperature, exchange couplings and magnons", "method": {"name": "r²SCAN+U (U = 3 eV on Cu and 2.5 eV on Fe) fit to collinear orders' energies, with a classical Monte Carlo", "program": "The DFT code and UppASD 6.0.2", "known_error": "On oxides and fluorides with a U it was mostly too low, and came within a quarter of the measured ordering temperature for 7 of 9 in our first test but only 1 of 11 in a second, where it gave 0.1 to 2 times the measured one, and it was far too high for a ferromagnetic iodide."}, "notes": ["These values belong to the calculated collinear order, which may well not be the real one, and another order would have others.", "The couplings are from the energies of collinear orders, with the relaxed crystal held. 111 runs were made, in cells of up to 40 atoms. The k-meshes have 24 to 60 points.", "Without a U, this fit gave KCuF₃ five times its measured temperature, so with spins on Cu its temperatures may be far too high.", "The model leaves out anisotropy, which can hold a collinear order against a small gain.", "The Curie–Weiss temperature is much rougher than an ordering temperature, and can have the wrong sign where couplings compete.", "A coupling's neighbours are the number of such pairs that an atom of its first site has, on average.", "With a U the couplings and magnons may still be too strong. Classical spins order too low, which can hide that in the temperature.", "An element's sites are numbered as they come in the structure.", "The remaining notes are on the crystal's structure and ground state.", "In our tests on ten oxides and oxychlorides of divalent Cu, the gap in r²SCAN with a U missed measured ones by 0.4 eV on average, and was from 1.0 too narrow to 0.4 too wide.", "r²SCAN+U can choose the wrong magnetic order, or give one to a crystal that really has none.", "Where Cu is beyond divalent, the gap and the moments can be false: r²SCAN with a U gave both to LaCuO₃, whose films are paramagnetic metals (Wang et al., arXiv:2504.07369, 2025).", "With a U, an order of the d orbitals can distort a crystal far more than it really does."], "caution": "Some of these results are doubtful; see the notes after them.", "structure": {"cell": {"a": 4.965, "b": 5.066, "c": 5.272, "alpha": 63.8, "beta": 62.14, "gamma": 60.75}, "sites": [["Cu", "1a", 0, 0, 0], ["Cu", "1a", 0.4887, 0.5007, 0.5212], ["Fe", "1a", 0.2089, 0.2153, 0.3726], ["As", "1a", 0.6966, 0.7047, 0.8996], ["O", "1a", 0.0554, 0.8105, 0.6878], ["O", "1a", 0.3335, 0.587, 0.1927], ["O", "1a", 0.4192, 0.0472, 0.715], ["O", "1a", 0.5971, 0.9346, 0.1558], ["O", "1a", 0.7927, 0.4565, 0.6856], ["O", "1a", 0.9066, 0.3465, 0.1673]], "relaxed_in": "r²SCAN+U (U = 3 eV on Cu and 2.5 eV on Fe)", "starting_structure": "a calculated one from the Alexandria database"}, "values": {"neel_temperature_K": null, "mean_field_temperature_K": null, "curie_weiss_temperature_K": -66, "model_keeps_the_order": false, "magnon_bandwidth_meV": null, "mean_spins_with_what_they_induce_μB": {"Cu1": 1.0, "Cu2": 1.0, "Fe": 5.0}, "chief_couplings": [{"pair": "Cu1–Fe", "distance_Å": 2.81, "neighbours": 1, "spins": "opposed", "J_meV": 4.3}, {"pair": "Cu1–Fe", "distance_Å": 3.32, "neighbours": 1, "spins": "opposed", "J_meV": -13.4}, {"pair": "Cu1–Fe", "distance_Å": 3.32, "neighbours": 1, "spins": "parallel", "J_meV": -3.5}, {"pair": "Cu1–Fe", "distance_Å": 3.42, "neighbours": 1, "spins": "parallel", "J_meV": 1.3}, {"pair": "Cu1–Fe", "distance_Å": 5.68, "neighbours": 1, "spins": "opposed", "J_meV": -0.21}, {"pair": "Cu1–Fe", "distance_Å": 5.68, "neighbours": 1, "spins": "parallel", "J_meV": -0.06}, {"pair": "Cu1–Fe", "distance_Å": 5.7, "neighbours": 1, "spins": "parallel", "J_meV": 0.21}, {"pair": "Cu1–Fe", "distance_Å": 5.73, "neighbours": 1, "spins": "parallel", "J_meV": -0.17}, {"pair": "Cu1–Fe", "distance_Å": 6.02, "neighbours": 1, "spins": "opposed", "J_meV": -3.1}, {"pair": "Cu1–Fe", "distance_Å": 6.04, "neighbours": 1, "spins": "opposed", "J_meV": -0.33}, {"pair": "Cu2–Fe", "distance_Å": 2.94, "neighbours": 1, "spins": "opposed", "J_meV": 1.0}, {"pair": "Cu2–Fe", "distance_Å": 2.97, "neighbours": 1, "spins": "parallel", "J_meV": 8.1}, {"pair": "Cu2–Fe", "distance_Å": 3.04, "neighbours": 1, "spins": "opposed", "J_meV": -1.3}, {"pair": "Cu2–Fe", "distance_Å": 3.82, "neighbours": 1, "spins": "parallel", "J_meV": 0.09}, {"pair": "Cu2–Fe", "distance_Å": 5.81, "neighbours": 1, "spins": "parallel", "J_meV": -0.27}, {"pair": "Cu2–Fe", "distance_Å": 5.83, "neighbours": 1, "spins": "opposed", "J_meV": -0.6}, {"pair": "Cu2–Fe", "distance_Å": 5.83, "neighbours": 1, "spins": "parallel", "J_meV": -0.5}, {"pair": "Cu2–Fe", "distance_Å": 5.97, "neighbours": 1, "spins": "opposed", "J_meV": -1.5}, {"pair": "Cu2–Fe", "distance_Å": 6.23, "neighbours": 1, "spins": "parallel", "J_meV": 0.1}, {"pair": "Cu2–Fe", "distance_Å": 6.26, "neighbours": 1, "spins": "opposed", "J_meV": -1.5}, {"pair": "Cu1–Cu2", "distance_Å": 3.55, "neighbours": 1, "spins": "parallel", "J_meV": 0.7}, {"pair": "Cu1–Cu2", "distance_Å": 3.65, "neighbours": 1, "spins": "opposed", "J_meV": 0.6}, {"pair": "Cu1–Cu2", "distance_Å": 3.65, "neighbours": 1, "spins": "parallel", "J_meV": 0.4}, {"pair": "Cu1–Cu2", "distance_Å": 3.71, "neighbours": 1, "spins": "parallel", "J_meV": 0.36}, {"pair": "Cu1–Cu2", "distance_Å": 3.74, "neighbours": 1, "spins": "opposed", "J_meV": -1.3}, {"pair": "Cu1–Cu2", "distance_Å": 3.74, "neighbours": 1, "spins": "parallel", "J_meV": 0.5}, {"pair": "Cu1–Cu2", "distance_Å": 6.09, "neighbours": 1, "spins": "opposed", "J_meV": -0.24}, {"pair": "Cu1–Cu2", "distance_Å": 6.11, "neighbours": 1, "spins": "opposed", "J_meV": -0.6}, {"pair": "Cu1–Cu2", "distance_Å": 6.19, "neighbours": 1, "spins": "opposed", "J_meV": -0.06}, {"pair": "Cu1–Cu2", "distance_Å": 6.21, "neighbours": 1, "spins": "opposed", "J_meV": 0.04}, {"pair": "Cu1–Cu1", "distance_Å": 4.97, "neighbours": 2, "spins": "opposed", "J_meV": -0.07}, {"pair": "Cu1–Cu1", "distance_Å": 5.07, "neighbours": 2, "spins": "parallel", "J_meV": 0.12}, {"pair": "Cu1–Cu1", "distance_Å": 5.07, "neighbours": 2, "spins": "opposed", "J_meV": 0.04}, {"pair": "Cu1–Cu1", "distance_Å": 5.29, "neighbours": 2, "spins": "parallel", "J_meV": -0.21}, {"pair": "Cu2–Cu2", "distance_Å": 4.97, "neighbours": 2, "spins": "opposed", "J_meV": 0.19}, {"pair": "Cu2–Cu2", "distance_Å": 5.07, "neighbours": 2, "spins": "opposed", "J_meV": 0.07}, {"pair": "Cu2–Cu2", "distance_Å": 5.27, "neighbours": 2, "spins": "opposed", "J_meV": -0.8}, {"pair": "Cu2–Cu2", "distance_Å": 5.29, "neighbours": 2, "spins": "parallel", "J_meV": 0.1}, {"pair": "Cu2–Cu2", "distance_Å": 7.26, "neighbours": 2, "spins": "parallel", "J_meV": -0.05}, {"pair": "Fe–Fe", "distance_Å": 4.97, "neighbours": 2, "spins": "opposed", "J_meV": -1.1}, {"pair": "Fe–Fe", "distance_Å": 5.07, "neighbours": 2, "spins": "opposed", "J_meV": -1.2}, {"pair": "Fe–Fe", "distance_Å": 5.07, "neighbours": 2, "spins": "parallel", "J_meV": -1.0}, {"pair": "Fe–Fe", "distance_Å": 5.27, "neighbours": 2, "spins": "opposed", "J_meV": -1.1}, {"pair": "Fe–Fe", "distance_Å": 5.29, "neighbours": 2, "spins": "parallel", "J_meV": -1.2}, {"pair": "Fe–Fe", "distance_Å": 5.47, "neighbours": 2, "spins": "opposed", "J_meV": -1.4}, {"pair": "Fe–Fe", "distance_Å": 7.26, "neighbours": 2, "spins": "parallel", "J_meV": 0.11}]}, "ground_state": {"method": "r²SCAN+U", "program": "dft", "energy_above_hull_meV_per_atom": 101, "magnetic_order": "antiferromagnetic"}, "notes_on_the_results": {"notes": ["They are fitted to E = −Σ J e·e over pairs of unit vectors, so a positive J favours parallel spins. There are 58 couplings, out to 7.4 Å, which take in those of longer bonds. Of the couplings, 12 are too small to tell from none, and taken as none. The fit has no separate term for 12 bonds within that reach, the shortest at 5.91 Å, so their couplings are either missing or taken in by others. The fit misses the energies by 0.04 meV per spin, where those energies span 22 meV per spin. One of the orders lies 2.6 meV per spin below the calculated order.", "All of one atom's couplings add up to: Cu1 +13.9, Cu2 +16.1, Fe +27.5 meV. In such a sum each counts as positive where it favours this order. In the model, parallel spins lie 16 meV per spin above this order, with the structure held.", "Cooled in UppASD, the model ends in a spiral or canted state, 2.5 meV per spin below this order. That gain is 21.0% of the cooled state's energy. In that state the Cu1–Fe pairs at 2.81 Å that are opposed in this order have a mean cosine of +0.98, and the Cu1–Fe pairs at 3.32 Å that are parallel in this order have a mean cosine of −0.99.", "In a classical Monte Carlo (UppASD) the cooled state orders at 49 K, against 103 K in mean field. Since that state isn't the collinear order that was calculated, neither of its temperatures is given as a value.", "With the same couplings, quantum spins that all had one S would have mean-field and Curie–Weiss temperatures (S + 1)/S times as large as these classical ones. But the model's moments differ in size, and if the real spins do too, no such factor holds.", "The remaining notes are on the crystal's structure and ground state.", "The crystal's relaxation began in space group R3 with 10 atoms in the primitive cell, and didn't keep that symmetry."]}, "run_times": {"this_property": ["r²SCAN+U single point, 111 runs (spin-polarised): from 16 s (20 atoms, 60 k-points) to 57 s (40 atoms, 36 k-points) on 16 vCPUs (AMD EPYC), summing to 70 min.", "UppASD, classical Heisenberg Monte Carlo temperature scan with the model's ground state (6 spins and 92 couplings per cell, supercells of some thousands of spins): 40 s on 16 vCPUs (AMD EPYC).", "Together these used 19 vCPU-hours."]}}